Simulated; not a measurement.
{"formula": "Sc2Fe3Ru", "space_group": "P6_3/mmc", "property": "Mössbauer parameters", "of": {"nucleus": "99Ru"}, "method": {"name": "r²SCAN", "program": "dft", "known_error": "In our tests its isomer shifts missed 11 measured ones by 0.06 mm/s on average, of a range of 1.9."}, "notes": ["The parameters are for atoms at rest. Velocities are for the γ ray of 89.4 keV. The coupling is eQVzz, for the excited level's tabulated quadrupole moment Q of +231 mb (Stone, IAEA, INDC(NDS)-0833, 2021).", "The hyperfine field rests on the calculated magnetic order, leaves out its orbital and dipolar parts, which can be as large, and isn't given as a value. In our tests on two oxides, with parallel spins, it was 0.9 and 2.9 times the measured one.", "The isomer shift is against Ru metal, from the density at the nucleus by a straight line that is fitted to the measured shifts of 11 sites. Four of those are complex ions, which we calculated in salts of our own choice. We haven't compared this nucleus's calculated couplings with measured ones.", "The gradients are those of the magnetic state, whose order, uneven filling of the orbitals or slight distortion can give a site a gradient or an asymmetry that the structure's symmetry forbids.", "The remaining notes are on the crystal's structure and ground state.", "r²SCAN puts the magnetic metals Cr, Fe and Co too low in energy beside many of their compounds, so one that has been made can seem unstable, most of all where that element is among its competing phases.", "r²SCAN can give a metal moments that are too large, or that the real one lacks, and can choose the wrong order."], "caution": "The crystal's structure or ground state is in some doubt; see the notes after the results.", "structure": {"cell": {"a": 4.998, "c": 8.39}, "sites": [["Sc", "4f", "1/3", "2/3", 0.0631], ["Fe", "6h", 0.8304, 0.6608, 0.25], ["Ru", "2a", 0, 0, 0]], "relaxed_in": "r²SCAN", "starting_structure": "a calculated one from the Materials Project"}, "values": {"sites": {"Ru": {"isomer_shift_mm_per_s": 0.13, "quadrupole_coupling_mm_per_s": -0.45, "Vzz_1e21_V_per_m2": -5.83, "asymmetry": 0, "Vzz_axis": "along c", "contact_hyperfine_field_T": null}}}, "ground_state": {"method": "r²SCAN", "program": "dft", "energy_above_hull_meV_per_atom": 21, "magnetic_order": "ferrimagnetic"}, "notes_on_the_results": {"notes": ["At Ru the calculation gives a contact hyperfine field of −52.4 T, counted as positive along the crystal's net spin moment.", "By Löwdin's projections, Ru's d orbitals hold 7.57 electrons, and dxy + dx²−y² − (dxz + dyz)/2 − dz² is +0.08, with z along the axis of Vzz. These counts move charge from anions to cations, so they compare only between sites with like neighbours, and to about 0.03 electron. A positive imbalance makes Vzz more positive, but uneven p orbitals, which aren't counted, often outweigh it.", "The remaining notes are on the crystal's structure and ground state.", "Another structure of this formula, one from Alexandria in space group R-3m, lies 20 meV per atom below the crystal."]}, "run_times": {"this_property": ["r²SCAN single point with electric field gradients, 2 runs (12 atoms, spin-polarised): 21 s (600 k-points) and 40 s (1,352 k-points) on 16 vCPUs (AMD EPYC).", "r²SCAN single point (12 atoms, 600 k-points, spin-polarised): 29 s on 16 vCPUs (AMD EPYC).", "Together these used 24 vCPU-minutes."]}}